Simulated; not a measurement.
{"formula": "Sc4C3", "space_group": "I-43d", "property": "electric field gradients and quadrupole couplings", "method": {"name": "r²SCAN", "program": "dft", "known_error": "In our tests on 74 crystals, 83 quadrupole couplings of various elements lay typically 10% from the measured ones, and within 25% four times in five, though small ones can be far off."}, "notes": ["The gradients are for atoms at rest. Vzz is the tensor's principal value of largest size. A coupling is the size of eQVzz/h, for the isotope's tabulated quadrupole moment Q (Stone, IAEA, INDC(NDS)-0833, 2021).", "The remaining notes are on the crystal's structure and ground state.", "In an intermetallic compound, boride, carbide or silicide of a transition metal, the gap in r²SCAN can be too wide as well as too narrow."], "values": {"sites": {"Sc": {"Vzz_1e21_V_per_m2": 1.5, "asymmetry": 0.0, "Vzz_axis": "along ⟨111⟩", "isotope": "45Sc", "quadrupole_coupling_size_MHz": 7.97, "highest_NQR_line_MHz": 1.71}, "C": {"Vzz_1e21_V_per_m2": 2.2, "asymmetry": 0.0}}}, "structure": {"cell": {"a": 7.203}, "sites": [["Sc", "16c", 0.0491, 0.0491, 0.0491], ["C", "12a", 0.375, 0, 0.25]], "relaxed_in": "r²SCAN", "starting_structure": "a calculated one from the Materials Project"}, "ground_state": {"method": "r²SCAN", "program": "dft", "energy_above_hull_meV_per_atom": 0, "magnetic_order": "none"}, "run_times": {"this_property": ["r²SCAN single point with electric field gradients (14 atoms, 6×6×6 k-mesh): 5 s on 4 vCPUs (AMD EPYC)."]}}